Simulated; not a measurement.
{"formula": "CdCl6", "space_group": "P-1", "property": "refractive index and optical absorption", "method": {"name": "r²SCAN+rVV10 by independent particles, moved to HSE06's gap, without excitons, local fields, phonons or spin–orbit coupling", "program": "dft", "known_error": "In our tests on 54 crystals with direct gaps over 1.2 eV, it missed the refractive index measured below the gap by 3% on average, while Abbe numbers were about a quarter too high, and absorption near the edge was often only half the measured."}, "notes": ["Local fields would lower the index and the absorption most for light polarised perpendicular to its chains.", "The onsets share the error of HSE06's gap. In our tests on 31 oxides and halides of Zn, Cd, Ga, In, Ge, Sn or Sb, HSE06's gap was nearly always narrower than the measured one, by 0.55 eV on average.", "Coordinates of k are in the reciprocal axes of the conventional cell.", "The remaining notes are on the crystal's structure and ground state.", "The gap of a halide in r²SCAN+rVV10 is typically 25 to 35% too narrow, by our tests."], "values": {"refractive_index_at_long_wavelengths": 1.91, "electronic_permittivity": 3.73, "refractive_index_at_589_nm": 1.97, "refractive_index_at_589_nm_by_polarisation": {"at 32° from c": 1.7, "at 30° from a": 1.72, "at 29° from b": 2.49}, "birefringence_at_long_wavelengths": 0.673, "birefringence_at_589_nm": 0.793, "abbe_number": 19, "onset_of_direct_absorption_at_1_per_μm_eV": 3.84, "onset_above_band_gap_eV": 0.05, "onset_of_direct_absorption_at_10_per_μm_eV": 4.21, "direct_absorption_at_589_nm_per_μm": 0, "efficiency_of_an_ideal_solar_cell_0.5_μm_thick_by_direct_absorption_percent": 0.2}, "structure": {"cell": {"a": 3.737, "b": 7.474, "c": 7.104, "alpha": 112.8, "beta": 92.37, "gamma": 96.59}, "sites": [["Cd", "1a", 0, 0, 0], ["Cl", "2i", 0.1049, 0.4327, 0.7428], ["Cl", "2i", 0.168, 0.8261, 0.2762], ["Cl", "2i", 0.4406, 0.8001, 0.76]], "relaxed_in": "r²SCAN+rVV10", "starting_structure": "a calculated one from the Open Quantum Materials Database"}, "ground_state": {"method": "r²SCAN+rVV10", "program": "dft", "energy_above_hull_meV_per_atom": 54, "magnetic_order": "none"}, "notes_on_the_results": {"notes": ["Every transition is moved up by 1.12 eV, which makes the least direct gap 3.82 eV, as in HSE06. The band gap in HSE06 is 3.78 eV, and without phonons nothing is absorbed between the two.", "The transition across r²SCAN+rVV10's least direct gap, at the zone-boundary point k = (0.5, 0, −0.5), is forbidden or nearly so: its Kane energy 2|p|²/m is under 0.01 eV. The first transition at that point whose mean Kane energy is 1 eV or more lies 0.89 eV higher.", "Some polarisation reaches 1 per μm at 3.82 eV, and at 4.26 eV all of them do, a spread of 0.44 eV. The first polarisation lies at 30° from b and the last perpendicular to the ab plane, 88° apart.", "Up to 11 eV, the mean ε₂, smoothed by 0.1 eV, has peaks of 8.2 at 4.8 eV, 2.0 at 7.5 eV, 2.8 at 8.4 eV and 4.5 at 9.6 eV.", "The mean indices, the absorption, its onsets and the efficiency are from n and k averaged over the three principal polarisations, whose permittivities are the eigenvalues of the complex tensor. The electronic permittivity is the mean of those eigenvalues in the static limit, and so needn't be the mean index squared."]}, "run_times": {"this_property": ["HSE06 single point with band energies (7 atoms, 54 k-points, bands at 9 k-points): 17 s on 16 vCPUs (Intel Xeon).", "r²SCAN+rVV10 single point with independent-particle optics (7 atoms, 112 k-points, 56-point k-mesh for the optics, 65 bands, k·p interpolation between the k-points): 47 s on 4 vCPUs (Intel Xeon).", "r²SCAN+rVV10 single point with independent-particle optics (7 atoms, 112 k-points, 1 k-point for the optics, 15 empty bands): 31 s on 4 vCPUs (Intel Xeon).", "Together these used 9.7 vCPU-minutes."]}}